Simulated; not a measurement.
{"formula": "CuAgSn", "space_group": "Immm", "property": "orbital make-up of the electronic states", "method": {"name": "r²SCAN, with Löwdin's projections of the states", "program": "our DFT code", "known_error": "In our tests on 61 crystals, our DFT code and VASP agreed within 0.05 eV on a centre and 1 point on a share nine times in ten, but another choice of orbitals often changes a share by 10 to 60% of itself, and typically moves a centre by 0.1 eV, or by 0.3 for an early metal's d and 0.7 for a metal's p."}, "notes": ["Our DFT code projects the states on free atoms' orbitals, made orthogonal by Löwdin's method, and our own script averages over energy, so counts and shares are approximate.", "A shell's centre is the mean energy of the middle 80% of its filled states, over all its element's atoms, and its marks are the means around their 10% and 90% points. Its count includes its share of the bonds, so a formally empty shell has one too.", "Energies are from the Fermi level, and states are counted down to −12 eV, or −17 for Sn 5s and Sn 5p. A shell may have gaps between its marks, so its centre is a mean and needn't be a level. Weight in a distant band can pull a mark far out, and the centre too.", "Densities of states are of both spins, and are converged to about 5%, except beside narrow peaks and in dips. Those at the Fermi level are averaged over about 0.1 eV, so beside a steep edge they take in its tail.", "The rest of the states lies in shells that aren't named, such as most elements' outer s, or in no orbital, as between the atoms. Most metals' empty p shells aren't projected on, so their neighbours' counts and shares take in part of that weight.", "These states are calculated without spin–orbit coupling, which would split Sn 5p.", "The remaining notes are on the crystal's structure and ground state.", "r²SCAN puts grey tin, the reference for Sn, about 0.1 eV per atom too far below white tin, the metal (against the real difference in Mehl et al., arXiv:2010.07168). So a metal's formation energy can be about 0.1 eV too high for each Sn atom, as our fit to measured intermetallics also finds, with a wide scatter. That changes its energy above the hull only where elemental Sn is a competing phase."], "values": {"filled_shells": {"Cu 3d": {"electrons_per_atom": 9.8, "centre_eV": -3.08, "lower_mark_eV": -4.4, "upper_mark_eV": -2.3}, "Ag 4d": {"electrons_per_atom": 9.8, "centre_eV": -5.09, "lower_mark_eV": -5.9, "upper_mark_eV": -3.6}, "Sn 5s": {"electrons_per_atom": 1.6, "centre_eV": -7.06, "lower_mark_eV": -10.1, "upper_mark_eV": -1.6}, "Sn 5p": {"electrons_per_atom": 2.9, "centre_eV": -3.38, "lower_mark_eV": -7.4, "upper_mark_eV": -0.6}}, "states_at_the_fermi_level_per_eV_per_atom": 0.36, "mean_states_per_eV_per_atom_in_ranges_from_the_fermi_level": {"−1.5 to 0 eV": 0.38, "−0.3 to 0 eV": 0.35, "0 to 0.3 eV": 0.33, "0 to 1.5 eV": 0.31}, "shares_at_the_fermi_level_percent": {"Sn 5p": 49, "Cu 3d": 10, "Sn 5s": 9, "Ag 4d": 5, "the rest": 27}, "states_at_the_fermi_level_per_eV_per_atom_of_its_element": {"Cu 3d": 0.1, "Ag 4d": 0.057, "Sn 5s": 0.097, "Sn 5p": 0.52}}, "structure": {"cell": {"a": 3.081, "b": 6.013, "c": 11.769}, "sites": [["Cu", "4g", 0, 0.2206, 0], ["Ag", "4i", 0, 0, 0.3759], ["Sn", "4j", 0.5, 0, 0.159]], "relaxed_in": "r²SCAN", "starting_structure": "a calculated one from the Alexandria database"}, "ground_state": {"method": "r²SCAN", "program": "our DFT code", "energy_above_hull_meV_per_atom": 120, "magnetic_order": "none"}, "notes_on_the_results": {"notes": ["Within 1.5 eV of the Fermi level the density of states, per eV and atom and averaged over about 0.1 eV, is highest (0.49) at −1.35 eV. Within 1.5 eV of the Fermi level it is lowest (0.27) at the upper end of that range.", "The remaining notes are on the crystal's structure and ground state.", "The crystal's relaxation began in space group C2/m with 6 atoms in the primitive cell, and ended within 0.03 Å of the higher symmetry of space group Immm."]}, "run_times": {"this_property": ["Our DFT code, r²SCAN single point with density of states (6 atoms, 588 k-points, 3,168-point k-mesh for the density of states): 36 s on 16 vCPUs (Intel Xeon)."]}}